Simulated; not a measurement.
{"formula": "Ba3SnP3", "space_group": "Pnma", "property": "electric field gradients and quadrupole couplings", "method": {"name": "r²SCAN+rVV10", "program": "dft", "known_error": "In our tests on 74 crystals, 83 quadrupole couplings of various elements lay typically 10% from the measured ones, and within 25% four times in five, though small ones can be far off."}, "notes": ["The gradients are for atoms at rest. Vzz is the tensor's principal value of largest size. A coupling is the size of eQVzz/h, for the isotope's tabulated quadrupole moment Q (Stone, IAEA, INDC(NDS)-0833, 2021). A site's number counts its element's sites in the structure's order.", "Spin–orbit coupling is left out, which can move the gradients at and beside Sn. In our tests it moved some heavy elements' by next to nothing, and Bi's in Bi₂Se₃ by over half."], "caution": "Some of these results are doubtful; see the notes after them.", "values": {"sites": {"Ba1": {"Vzz_1e21_V_per_m2": 3.94, "asymmetry": 0.23, "Vzz_axis": "at 63° to its shortest bond (to P)", "isotope": "137Ba", "quadrupole_coupling_size_MHz": 22.5, "highest_NQR_line_MHz": 11.3}, "Ba2": {"Vzz_1e21_V_per_m2": 9.35, "asymmetry": 0.48, "Vzz_axis": "at 87° to its shortest bond (to P)", "isotope": "137Ba", "quadrupole_coupling_size_MHz": 53.3, "highest_NQR_line_MHz": 27.7}, "Ba3": {"Vzz_1e21_V_per_m2": 6.96, "asymmetry": 0.01, "Vzz_axis": "towards a neighbouring P", "isotope": "137Ba", "quadrupole_coupling_size_MHz": 39.7, "highest_NQR_line_MHz": 19.9}, "Sn": {"Vzz_1e21_V_per_m2": -9.98, "asymmetry": 0.37}, "P1": {"Vzz_1e21_V_per_m2": 10.2, "asymmetry": 0.54}, "P2": {"Vzz_1e21_V_per_m2": 8.42, "asymmetry": 0.13}, "P3": {"Vzz_1e21_V_per_m2": 7.88, "asymmetry": 0.06}}}, "structure": {"cell": {"a": 13.22, "b": 4.849, "c": 13.717}, "sites": [["Ba", "4c", 0.0787, 0.25, 0.1075], ["Ba", "4c", 0.2799, 0.25, 0.2991], ["Ba", "4c", 0.3611, 0.25, 0.9937], ["Sn", "4c", 0.0488, 0.25, 0.6946], ["P", "4c", 0.028, 0.25, 0.3425], ["P", "4c", 0.0888, 0.25, 0.8794], ["P", "4c", 0.2343, 0.25, 0.6244]], "relaxed_in": "r²SCAN+rVV10", "starting_structure": "a calculated one from the Alexandria database"}, "ground_state": {"method": "r²SCAN+rVV10", "program": "dft", "energy_above_hull_meV_per_atom": 38, "magnetic_order": "none"}, "notes_on_the_results": {"notes": ["At Sn, P1, P2 and P3, a coarser mesh of k-points may change the gradient by up to a quarter, or by 0.04 × 10²¹ V/m² where it is small.", "The remaining notes are on the crystal's structure and ground state.", "The crystal lies 38 meV per atom above another structure of this formula, one from the Materials Project in space group P2_1/c."]}, "run_times": {"this_property": ["r²SCAN+rVV10 single point with electric field gradients, 2 runs (28 atoms): 46 s (84 k-points) and 53 s (126 k-points) on 16 vCPUs (Intel Xeon)."]}}